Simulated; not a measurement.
{"formula": "PtZn5", "space_group": "C2/m", "property": "plasma frequency and Fermi velocity", "method": {"name": "r²SCAN", "program": "The DFT code and BoltzTraP2 26.3.1", "known_error": "In our tests on 28 metals, its plasma frequencies missed the measured ones by 13% in the median and were mostly too high, most of all in the magnets Fe and FeSn, at 1.7 and 2.6 times the measured."}, "notes": ["BoltzTraP2 interpolated the bands from 654 irreducible k-points. The sums over the Fermi surface are at 300 K, without spin–orbit coupling. The plasma frequency is Drude's, unscreened. All electrons are taken to have one mean free path λ, which isn't calculated. Correlations that make electrons heavier are left out."], "caution": "The crystal's structure or ground state is in some doubt; see the notes after the results.", "structure": {"cell": {"a": 4.657, "b": 8.172, "c": 4.66, "beta": 109.1}, "sites": [["Pt", "2a", 0, 0, 0], ["Zn", "2d", 0, 0.5, 0.5], ["Zn", "4g", 0, 0.3327, 0], ["Zn", "4h", 0, 0.1659, 0.5]], "relaxed_in": "r²SCAN", "starting_structure": "a calculated one from the Alexandria database"}, "values": {"plasma_frequency_eV": 7.58, "rms_fermi_velocity_1e5_m_per_s": 11.9, "resistivity_times_mean_free_path_1e-16_ohm_m2": 10.4, "lowest_plasma_frequency_eV": 7.12, "highest_plasma_frequency_eV": 8.1, "resistivity_times_mean_free_path_along_best_axis_1e-16_ohm_m2": 9.32, "resistivity_times_mean_free_path_along_worst_axis_1e-16_ohm_m2": 11.5}, "ground_state": {"method": "r²SCAN", "program": "dft", "energy_above_hull_meV_per_atom": 54, "magnetic_order": "none"}, "notes_on_the_results": {"notes": ["The plasma frequency is 8.10 eV at 17° from the normal to the bc plane, 7.49 along b and 7.12 at 17° from c, with a root mean square of 7.58. On their own k-mesh, these sums have 0.22 states per eV and atom at the Fermi level.", "The resistivity times λ is 9.32 × 10⁻¹⁶ Ω m² at 12° from the normal to the bc plane, 10.7 along b and 11.5 at 12° from c, with a harmonic mean of 10.4.", "The remaining notes are on the crystal's structure and ground state.", "Another structure of this formula, one from Alexandria in space group P-62m, lies 22 meV per atom below the crystal."]}, "run_times": {"this_property": ["r²SCAN single point with band energies (6 atoms, 576 k-points, bands at 249 k-points): 31 s on 4 vCPUs (Intel Xeon).", "r²SCAN single point with band energies, 2 runs (6 atoms, 576 k-points): 10 s (bands at 320 k-points) and 14 s (bands at 654 k-points) on 16 vCPUs (Intel Xeon).", "BoltzTraP2, band interpolation and Boltzmann transport, 2 runs (6 atoms, 4 bands): 12 s (249 irreducible k-points) and 12 s (654 irreducible k-points) on 4 vCPUs (AMD EPYC).", "Together these used 10 vCPU-minutes."]}}